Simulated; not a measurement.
{"formula": "Am2AtBr3", "space_group": "P6_3mc", "property": "effective masses", "method": {"name": "r²SCAN+rVV10 without spin–orbit coupling or phonons, as the bare bands' conductivity masses, averaged over each edge's carriers at 300 K", "program": "The DFT code and BoltzTraP2 26.3.1"}, "notes": ["A carrier's mass is the harmonic mean over directions.", "The distance to the next band is the least at one k-point, among the states within 0.1 eV of the edge.", "A density-of-states mass is that of one band with both spins which would hold as many carriers.", "Spin–orbit coupling splits a degenerate valence top, and can make the holes' density-of-states mass lighter.", "The moments are held in their order, which a real crystal may have lost at 300 K. Another order, even of nearly the same energy, can halve or double a heavy mass.", "Values are capped at 50 mₑ. A heavier mass is only rough, and the interpolation's noise can make it far too light.", "In reality an actinide's 5f bands are much changed by spin–orbit coupling and by correlation, which are left out, so the figures for any edge that is made of them are only a rough guide.", "The remaining notes are on the crystal's structure and ground state.", "Nearly all the compounds of Am and At from which the hull is built are copies of like elements' compounds, so a missing competing phase is likelier than usual.", "Spin–orbit coupling, left out unless a result names it, is strong in At. In our r²SCAN tests it raised four astatides' formation energies by 0.2 eV per At atom, lowered KAtF₄'s by as much, and narrowed the astatides' gaps by up to 0.9 eV.", "A partly filled 5f shell has several states in r²SCAN, and a calculation can end in one that is up to 0.1 eV per atom above the lowest, with another gap and another ranking of the magnetic orders. In our tests against measurement, r²SCAN bound trivalent americium too weakly, by about 0.8 eV for each Am atom, and tetravalent by 0.4. So it can make americium divalent where it really isn't.", "The ground state's moments on americium are the spins alone, without the orbital moments that spin–orbit coupling brings. In trivalent americium, the usual kind, the orbital moment cancels the spin, so americium may really have no moment.", "r²SCAN puts the filled 5f levels of americium too high and the empty ones too low, so the real gap may be much wider than r²SCAN's, as it was by 1.5 to 2 eV in our tests of three dioxides.", "The ground state's two gaps alone don't show whether spin–orbit coupling has inverted the bands.", "With spin–orbit coupling a gap in r²SCAN+rVV10 is usually too narrow, unless the bands are inverted, so it needn't be nearer the real one than the gap without.", "r²SCAN+rVV10 can choose the wrong magnetic order, or give one to a crystal that really has none."], "caution": "Some of these results are doubtful; see the notes after them.", "structure": {"cell": {"a": 4.477, "c": 25.694}, "sites": [["Am", "2b", "1/3", "2/3", 0], ["Am", "2b", "1/3", "2/3", 0.266], ["At", "2b", "1/3", "2/3", 0.5802], ["Br", "2a", 0, 0, 0.2049], ["Br", "2a", 0, 0, 0.4404], ["Br", "2b", "1/3", "2/3", 0.8277]], "relaxed_in": "r²SCAN+rVV10", "starting_structure": "a guess, made by putting other elements into another crystal's structure, with its cell estimated from like compounds, by learned potentials and a fit to DFT's volumes"}, "values": {"electron_mass_mₑ": 0.53, "electron_masses_by_direction_mₑ": {"in the ab plane": 0.4, "along c": 1.5}, "electron_density_of_states_mass_mₑ": 0.95, "effective_density_of_conduction_states_at_300_K_per_cm3": 2.3e+19, "conduction_bottom_at": "M", "distance_to_the_next_conduction_band_of_its_spin_eV": 0.0, "distance_to_the_conduction_bottom_of_the_other_spin_eV": 0.61, "hole_mass_mₑ": 3.8, "hole_masses_by_direction_mₑ": {"in the ab plane": 2.5, "along c": "over 50"}, "hole_density_of_states_mass_mₑ": 3.5, "effective_density_of_valence_states_at_300_K_per_cm3": 1.6e+20, "valence_top_at": "Γ", "distance_to_the_next_valence_band_of_its_spin_eV": 0.0, "distance_to_the_valence_top_of_the_other_spin_eV": 2.5}, "ground_state": {"method": "r²SCAN+rVV10", "program": "dft", "energy_above_hull_meV_per_atom": 74, "magnetic_order": "ferromagnetic", "kind_of_order_is_decided_in_this_method": false}, "notes_on_the_results": {"notes": ["Spin–orbit coupling, which is left out, takes much of r²SCAN+rVV10's gap, so the real masses may be far from these, and even several times lighter.", "Holes, whose edge lies at Γ: 2.52 mₑ in the ab plane and 220 along c, with a harmonic mean of 3.76. Their density-of-states mass, that of one band with both spins which would hold as many carriers as all their valleys do, is 3.47 mₑ. Four bands of one spin meet at the edge, to within 5 meV. The other spin's edge lies about 2.50 eV lower.", "HSE06 puts the conduction bottom at Γ, so the electrons' masses may differ from these.", "The gap of these bands, 0.73 eV, is well under HSE06's, 1.88, so their edges may be other states than the real ones, or have other shapes.", "The remaining notes are on the crystal's structure and ground state.", "The magnetic order is undecided, since the lowest states are too close to rank with confidence."], "on_the_method": {"known_error": "We have no test on magnets or on bands as narrow as its holes', whose masses depend strongly on the functional, and whose real carriers often hop as small polarons."}}, "run_times": {"this_property": ["r²SCAN+rVV10 single point with band energies, 6 runs (12 atoms, 162 k-points, spin-polarised): from 2.0 min (bands at 25 k-points) to 7.5 min (bands at 320 k-points) on 16 vCPUs (Intel Xeon), summing to 26 min.", "BoltzTraP2, band interpolation and Boltzmann transport (12 atoms, 30 bands, 199 irreducible k-points): 32 s on 4 vCPUs (Intel Xeon).", "Together these used 7.0 vCPU-hours."]}}